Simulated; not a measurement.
{"formula": "AlCrF6", "space_group": "R-3", "property": "phonon spectrum", "method": {"name": "harmonic phonons by finite displacements in r²SCAN+U", "program": "The DFT code for the forces and phonopy 4.13 for the interpolation, with our own scripts for the force constants and sums", "known_error": "In our tests of r²SCAN on magnetic insulators, mostly with a U, the highest optical frequency at Γ, without any longitudinal shift, was typically 1% from the measured one and at worst 35% (17 crystals), and the entropy, which lacks the spins' part, up to 22% too low (4)."}, "notes": ["The force constants are from frozen waves at 8 distinct wavevectors, on a superlattice that is at least 14 Å across.", "The LO–TO splitting is from Born charges and ε∞ found by perturbation theory with PBEsol+U, on the crystal as relaxed in PBEsol+U, with a U of 2.8 eV on Cr, so the longitudinal modes and the highest frequency are less sure than the rest.", "The optical frequencies at Γ are without the shift of the longitudinal modes.", "The sums over the modes are given whether or not the crystal survives to each temperature, and leave out anharmonicity, thermal expansion and the spins' part.", "An instability between the calculated wavevectors could be missed, as could a weak one to a uniform strain.", "The Debye temperature is that of a Debye spectrum with the same mean frequency, and can lie far from the usual one, which rests on the sound waves.", "The dispersion's lines are in the reciprocal axes of the conventional cell, and run from Γ up to the wave that doubles the primitive cell. A point with * is interpolated, which is least sure for the lowest branches, and can make a real mode imaginary. At ζ = 0 the longitudinal modes have their shift for that direction.", "Wavevectors q are in the reciprocal axes of the conventional cell.", "The remaining notes are on the crystal's structure and ground state.", "In our tests on five chlorides and bromides, the gap in r²SCAN with a U was up to 1.5 eV too narrow. We have tested no fluoride, whose gap may be several eV too narrow.", "r²SCAN+U can choose the wrong magnetic order, or give one to a crystal that really has none."], "caution": "The crystal's structure or ground state is in some doubt; see the notes after the results.", "structure": {"cell": {"a": 4.907, "c": 12.886}, "sites": [["Al", "3a", 0, 0, 0], ["Cr", "3b", 0, 0, 0.5], ["F", "18f", 0.0106, 0.3953, 0.7475]], "relaxed_in": "r²SCAN+U (U = 1 eV on Cr)", "starting_structure": "a calculated one from the Alexandria database"}, "values": {"has_imaginary_modes": false, "highest_frequency_cm-1": 757, "optical_frequencies_at_gamma_cm-1": [142, 142, 225, 226, 226, 262, 307, 316, 316, 329, 351, 351, 496, 496, 502, 507, 507, 585, 592, 592, 675], "highest_longitudinal_frequency_at_gamma_cm-1": 757, "frequencies_at_zone_boundary_cm-1": {"q = (0, 1/2, 1)": [114, 116, 151, 193, 193, 214, 225, 230, 251, 267, 278, 294, 302, 317, 354, 508, 518, 527, 573, 585, 588, 591, 612, 653], "q = (1/2, 0, 1/2)": [128, 145, 150, 171, 186, 197, 239, 242, 265, 286, 306, 314, 344, 364, 401, 414, 435, 475, 525, 528, 600, 603, 696, 732], "q = (0, 0, 3/2)": [144, 144, 157, 157, 199, 213, 264, 264, 271, 271, 274, 279, 367, 367, 391, 433, 433, 454, 526, 526, 602, 602, 705, 743]}, "dispersion_cm-1": {"(ζ, 0, 0)": {"ζ = 0": [0, 0, 0, 142, 142, 225, 226, 228, 262, 307, 316, 329, 351, 351, 352, 496, 502, 507, 507, 509, 585, 592, 675, 749], "ζ = 3/8*": [99, 120, 145, 165, 171, 211, 219, 249, 271, 281, 311, 324, 327, 354, 370, 441, 471, 485, 531, 538, 593, 595, 686, 723], "ζ = 3/4": [104, 133, 158, 170, 188, 216, 225, 248, 267, 279, 293, 298, 334, 359, 376, 437, 453, 524, 529, 533, 588, 602, 683, 722], "ζ = 9/8*": [105, 118, 153, 165, 169, 230, 235, 245, 258, 287, 297, 300, 350, 357, 368, 445, 470, 482, 528, 535, 595, 596, 692, 733], "ζ = 3/2": [114, 116, 151, 193, 193, 214, 225, 230, 251, 267, 278, 294, 302, 317, 354, 508, 518, 527, 573, 585, 588, 591, 612, 653]}, "(ζ, ζ, 0)": {"ζ = 0": [0, 0, 0, 142, 142, 225, 226, 228, 262, 307, 316, 329, 351, 351, 352, 496, 502, 507, 507, 509, 585, 592, 675, 749], "ζ = 1/6*": [74, 107, 113, 157, 161, 217, 223, 246, 266, 288, 314, 326, 330, 353, 381, 438, 463, 515, 524, 531, 588, 593, 683, 732], "ζ = 1/4": [106, 140, 153, 171, 171, 212, 220, 239, 255, 294, 311, 315, 319, 353, 380, 423, 465, 525, 528, 537, 588, 600, 681, 717], "ζ = 1/3*": [138, 144, 157, 180, 188, 195, 220, 232, 251, 287, 301, 308, 313, 343, 355, 448, 488, 527, 544, 551, 587, 599, 669, 692], "ζ = 1/2": [114, 116, 151, 193, 193, 214, 225, 230, 251, 267, 278, 294, 302, 317, 354, 508, 518, 527, 573, 585, 588, 591, 612, 653]}, "(0, 0, ζ)": {"ζ = 0": [0, 0, 0, 142, 142, 225, 226, 226, 264, 316, 316, 329, 351, 351, 356, 496, 496, 503, 507, 507, 592, 592, 675, 757], "ζ = 3/8*": [44, 44, 64, 147, 147, 226, 228, 228, 262, 314, 314, 325, 351, 351, 361, 481, 481, 498, 519, 519, 591, 591, 679, 754], "ζ = 3/4*": [86, 86, 122, 157, 157, 231, 234, 234, 256, 306, 306, 315, 355, 355, 373, 460, 460, 483, 528, 528, 592, 592, 690, 749], "ζ = 9/8*": [123, 123, 162, 162, 169, 229, 246, 246, 257, 290, 290, 298, 363, 363, 385, 441, 441, 464, 528, 528, 598, 598, 700, 745], "ζ = 3/2": [144, 144, 157, 157, 199, 213, 264, 264, 271, 271, 274, 279, 367, 367, 391, 433, 433, 454, 526, 526, 602, 602, 705, 743]}}, "density_of_states": {"bin_width_cm-1": 40, "percent_of_modes": [0, 1, 3, 8, 8, 9, 9, 11, 9, 3, 1, 5, 5, 9, 8, 1, 3, 4, 1]}, "mean_frequency_cm-1": 362, "mean_frequency_by_element_cm-1": {"Al": 454, "Cr": 348, "F": 349}, "debye_temperature_of_the_mean_frequency_K": 694, "widest_gap_cm-1": 13, "branch_groups": [{"branches": 15, "range_cm-1": [0, 401], "kinetic_energy_percent": {"F": 82, "Cr": 13}}, {"branches": 7, "range_cm-1": [414, 603], "kinetic_energy_percent": {"F": 60, "Al": 27, "Cr": 13}}, {"branches": 2, "range_cm-1": [612, 757], "kinetic_energy_percent": {"F": 77, "Al": 15}}], "zero_point_energy_meV_per_atom": 67.3, "vibrational_free_energy_meV_per_atom": {"50 K": 67, "100 K": 66, "200 K": 59, "298 K": 44, "600 K": -37, "1000 K": -200}, "vibrational_entropy_J_per_K_mol_atoms": {"50 K": 0.6, "100 K": 3.5, "200 K": 11.0, "298 K": 17.8, "600 K": 32.8, "1000 K": 45.0}, "isochoric_heat_capacity_J_per_K_mol_atoms": {"50 K": 1.8, "100 K": 7.0, "200 K": 14.9, "298 K": 19.1, "600 K": 23.2, "1000 K": 24.3}, "isochoric_specific_heat_at_298_K_J_per_g_K": 0.79, "mean_on_site_force_constant_N_per_m": {"Al": 372, "Cr": 460, "F": 171}, "rms_displacement_along_one_axis_at_298_K_Å": {"Al": 0.067, "Cr": 0.064, "F": 0.091}, "rms_displacement_along_one_axis_at_0_K_Å": {"Al": 0.043, "Cr": 0.036, "F": 0.058}, "rms_displacement_by_axis_at_298_K_Å": {"Al": {"c": 0.065, "perpendicular to c": 0.068}, "Cr": {"c": 0.062, "perpendicular to c": 0.065}, "F": {"c": 0.093, "perpendicular to c": 0.09}}}, "ground_state": {"method": "r²SCAN+U", "program": "dft", "energy_above_hull_meV_per_atom": 6, "magnetic_order": "ferromagnetic", "kind_of_order_is_decided_in_this_method": false}, "notes_on_the_results": {"notes": ["The zone's boundary is listed only where a wave doubles the cell. The softest mode there has 54% of its kinetic energy on F, 31% on Cr and 15% on Al. F moves furthest.", "The forces are those of its calculated ferromagnetic order at 0 K.", "The remaining notes are on the crystal's structure and ground state.", "The magnetic order is undecided, since the lowest states are too close to rank with confidence.", "The gap depends on the order: in r²SCAN+U and on the same k-points, another state, with opposed spins and no net moment, has a gap that is 0.16 eV wider."]}, "run_times": {"this_property": ["r²SCAN+U single point, 11 runs (8 atoms, 128 k-points, spin-polarised): 10 to 20 s each on 4 vCPUs (AMD EPYC), summing to 2.9 min.", "r²SCAN+U single point, 80 runs (spin-polarised): from 7 s (16 atoms, 64 k-points) to 27 s (32 atoms, 32 k-points) on 16 vCPUs (AMD EPYC), summing to 23 min.", "PBEsol+U single point, 2 runs (8 atoms, spin-polarised): 6 s (100 k-points) and 8 s (432 k-points) on 4 vCPUs (AMD EPYC).", "PBEsol+U relaxation (8 atoms, 100 k-points, spin-polarised, 6 steps): 10 s on 4 vCPUs (AMD EPYC).", "PBEsol+U single point with band energies, 3 runs (8 atoms, 432 k-points, spin-polarised): from 10 s (bands at 24 k-points) to 16 s (bands at 146 k-points) on 4 vCPUs (AMD EPYC), summing to 39 s.", "PBEsol+U DFPT permittivity and Born charges with their ground state (8 atoms, 100 k-points, further k-points of its own for the field's response, spin-polarised): 11 s on 16 vCPUs (AMD EPYC).", "phonopy, phonon spectrum and thermal properties from given force constants (8 atoms): 5 s on 4 vCPUs (AMD EPYC).", "phonopy, phonon density of states from given force constants (8 atoms): 3 s on 4 vCPUs (AMD EPYC).", "phonopy, phonon dispersion from given force constants (8 atoms): 2 s on 4 vCPUs (AMD EPYC).", "Together these used 6.4 vCPU-hours."]}}